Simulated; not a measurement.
{"formula": "Ag5SbS4", "space_group": "Cmc2_1", "property": "relaxed structure and ground state", "method": {"name": "r²SCAN-L", "program": "VASP 6.6.1", "in_general": "The crystal is relaxed with density functional theory in VASP, a plane-wave PAW code, using r²SCAN-L, a meta-GGA functional that takes the density's Laplacian in place of the orbitals' kinetic energy, with spin. DFT starts from a learned potential's guess (PET-MAD or PET-OMat) where that lies near the starting structure, and from the starting structure too where the guess goes far. A few collinear magnetic orders are tried wherever a moment survives, and the relaxation keeps the starting symmetry unless such an order lowers it. All this is at 0 K, for perfectly ordered crystals, without zero-point energy, spin–orbit coupling, a Hubbard U or long-range dispersion forces. VASP gives the energies, forces and stresses, and our own optimiser moves the atoms and the cell, with the stress corrected for the finite cutoff. With moments it converges badly in VASP at these settings. In our tests on 16 small magnets a tenth of its runs failed, and only four crystals had a result after four or more hours on 16 CPUs. Four elements that it doesn't take here converged in it to energies that seem too low by over 0.1 eV per atom, and a compound could do the same.", "caveats": ["In our tests this functional took one or more elements, which it isn't run on, to energies that seem too low by over 0.1 eV per atom. A compound could do the same."]}, "values": {"volume_Å3_per_atom": 21.54, "density_g_per_cm3": 6.09, "formation_energy_eV_per_atom": -0.182, "band_gap_eV": 0.91, "least_direct_gap_eV": 0.91, "magnetic_order": "none"}, "structure": {"cell": {"a": 7.849, "b": 12.401, "c": 8.85}, "sites": [["Ag", "4a", 0, 0.141, 0], ["Ag", "8b", 0.1913, 0.0603, 0.3446], ["Ag", "8b", 0.1837, 0.377, 0.1584], ["Sb", "4a", 0, 0.3279, 0.5631], ["S", "4a", 0, 0.0286, 0.6509], ["S", "4a", 0, 0.4837, 0.9676], ["S", "8b", 0.2313, 0.2669, 0.3971]], "relaxed_in": "r²SCAN-L", "starting_structure": "a measured one from the Crystallography Open Database", "before_relaxation": {"space_group": "Cmc2_1", "cell": {"a": 7.833, "b": 12.458, "c": 8.527}, "sites": [["Ag", "4a", 0, 0.1451, 0], ["Ag", "8b", 0.1861, 0.0648, 0.3393], ["Ag", "8b", 0.1856, 0.3769, 0.1554], ["Sb", "4a", 0, 0.3309, 0.5687], ["S", "4a", 0, 0.0276, 0.6461], ["S", "4a", 0, 0.4858, 0.964], ["S", "8b", 0.2294, 0.267, 0.4008]]}}, "measured": ["Measured at an unlisted temperature: a = 7.833 Å, b = 12.458 Å and c = 8.527 Å (Leitl et al., Mineralogical Magazine, 2009; COD 9013429). The relaxed volume is 3.5% larger. In the measured cell, the relaxed fractional coordinates put every atom within 0.08 Å of its measured place."], "notes_on_the_results": {"notes": ["Relaxed Ag₅SbS₄: space group Cmc2_1, 20 atoms in the primitive cell, 21.54 Å³ per atom, 6.09 g/cm³", "Neighbours: Ag1 has 4 S (1 at 2.49, 2 at 2.57 and 1 at 3.39 Å) and 2 Ag at 3.22 Å [AgS₄, with angles of 82, 98, 111 and 124°]. Ag2 has 4 S (3 at 2.53 to 2.71 and 1 at 3.12 Å) and 4 Ag at 2.97 to 3.22 Å [1 more S at 3.72 Å]. Ag3 has 4 S at 2.54 to 3.00 Å and 3 Ag (1 at 2.88, 1 at 2.97 and 1 at 3.05 Å) [AgS₄, with angles of 86 to 154°; 1 more S at 3.54 Å]. Sb has 3 S (2 at 2.45 and 1 at 2.48 Å) [SbS₃ trigonal pyramid]. S1 has 8 Ag (5 at 2.49 to 2.75 and 3 at 3.12 to 3.39 Å). S2 has 1 Sb at 2.48 Å and 4 Ag (2 at 2.58 and 2 at 2.71 Å). S3 has 1 Sb at 2.45 Å and 4 Ag (3 at 2.54 to 2.62 and 1 at 3.00 Å). The shortest Ag–Sb distance is 3.65 Å.", "Formation energy: −0.182 eV per atom, from fcc Ag (space group Fm-3m), rhombohedral Sb (space group R-3m) and orthorhombic S₈ (space group Fddd).", "Magnetism: no moments survive from a start with parallel spins.", "Band gap (r²SCAN-L): 0.91 eV, direct, at Γ. The valence bands are as high at a point near k = (0, 0.25, 0), to within 0.01 eV. Here k is in the reciprocal axes of the conventional cell."]}, "run_times": {"this_calculation": ["VASP, r²SCAN-L single point (20 atoms, 16 k-points, spin-polarised, light settings): 14 min on 4 vCPUs (Intel Xeon).", "VASP, r²SCAN-L single point, 2 runs (20 atoms): 5.1 min (48 k-points) and 6.9 min (64 k-points) on 16 vCPUs (Intel Xeon).", "The learned potential PET-OMat, finite-difference Hessian to precondition DFT's relaxation (20 atoms): 11 s on 4 vCPUs (Intel Xeon).", "VASP, r²SCAN-L relaxation (20 atoms, 36 k-points, 5 steps): 25 min on 16 vCPUs (Intel Xeon).", "VASP, r²SCAN-L single point with band energies (20 atoms, 48 k-points, bands at 89 k-points): 16 min on 16 vCPUs (Intel Xeon).", "Together these used 15 vCPU-hours."]}}